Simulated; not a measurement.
{"formula": "Gd2Te3", "space_group": "Pnma", "property": "electric field gradients and quadrupole couplings", "method": {"name": "r²SCAN+rVV10", "program": "dft", "known_error": "In our tests on 74 crystals, none a known magnet or with a U, 83 quadrupole couplings lay typically 10% from the measured ones, but small ones can be far off, and in four salts with nearly degenerate d orbitals Fe's Mössbauer splittings were mostly 1.6 to 3 times too large."}, "notes": ["The gradients are for atoms at rest. Vzz is the tensor's principal value of largest size. A coupling is the size of eQVzz/h, for the isotope's tabulated quadrupole moment Q (Stone, IAEA, INDC(NDS)-0833, 2021). A site's number counts its element's sites in the structure's order.", "Spin–orbit coupling is left out, which can move the gradients at and beside Gd and Te. In our tests it moved some heavy elements' by next to nothing, and Bi's in Bi₂Se₃ by over half.", "The gradient at Gd1 and Gd2 is less sure than the known error says: in our tests on three metals, Gd's was 0.4 to 1.6 times the measured one.", "The gradients are those of the magnetic state, whose order, uneven filling of the orbitals or slight distortion can give a site a gradient or an asymmetry that the structure's symmetry forbids. Where it makes a site's atoms differ, the largest is given. An NQR line leaves out the hyperfine field of that order, which would split it.", "The remaining notes are on the crystal's structure and ground state.", "The ground state's band edges weren't searched for again with spin–orbit coupling, so its gap with that may be too wide. The ground state's two gaps alone don't show whether spin–orbit coupling has inverted the bands.", "With spin–orbit coupling a gap in r²SCAN+rVV10 is usually too narrow, unless the bands are inverted, so it needn't be nearer the real one than the gap without.", "r²SCAN+rVV10 can choose the wrong magnetic order, or give one to a crystal that really has none."], "caution": "The crystal's structure or ground state is in some doubt; see the notes after the results.", "structure": {"cell": {"a": 12.03, "b": 4.312, "c": 11.856}, "sites": [["Gd", "4c", 0.0167, 0.25, 0.1877], ["Gd", "4c", 0.1954, 0.25, 0.4987], ["Te", "4c", 0.1184, 0.25, 0.9434], ["Te", "4c", 0.276, 0.25, 0.1961], ["Te", "4c", 0.4564, 0.25, 0.8758]], "relaxed_in": "r²SCAN+rVV10", "starting_structure": "a calculated one from the Materials Project"}, "values": {"sites": {"Gd1": {"Vzz_1e21_V_per_m2": 5.6, "asymmetry": 0.4, "Vzz_axis": "along b", "isotope": "155Gd", "quadrupole_coupling_size_MHz": 172, "highest_NQR_line_MHz": 88.3}, "Gd2": {"Vzz_1e21_V_per_m2": -4.51, "asymmetry": 0.35, "Vzz_axis": "along b", "isotope": "155Gd", "quadrupole_coupling_size_MHz": 139, "highest_NQR_line_MHz": 70.7}, "Te1": {"Vzz_1e21_V_per_m2": -6.32, "asymmetry": 0.25}, "Te2": {"Vzz_1e21_V_per_m2": 5.99, "asymmetry": 0.06}, "Te3": {"Vzz_1e21_V_per_m2": -5.63, "asymmetry": 0.21}}}, "ground_state": {"method": "r²SCAN+rVV10", "program": "dft", "energy_above_hull_meV_per_atom": 0, "magnetic_order": "antiferromagnetic", "kind_of_order_is_decided_in_this_method": false}, "notes_on_the_results": {"notes": ["The remaining notes are on the crystal's structure and ground state.", "The magnetic order is undecided, since the lowest states are too close to rank with confidence.", "The gap depends on the order: in r²SCAN+rVV10 and on the same k-points, another state, with a net moment of 3.5 μB per formula unit, has a gap that is 0.08 eV narrower.", "In r²SCAN+rVV10, a gap as narrow as this crystal's is often half the real one, or less."]}, "run_times": {"this_property": ["r²SCAN+rVV10 single point with electric field gradients (20 atoms, 84 k-points, spin-polarised): 3.3 min on 16 vCPUs (AMD EPYC)."]}}